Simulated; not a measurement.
{"material": "monolayer MoSi₂N₄ on Cu(110)", "family": "contacts to monolayer semiconductors", "design": {"channel": "MoSi2N4", "contact": "Cu", "face": "(110)"}, "system": "monolayer MoSi₂N₄ on Cu(110)", "channel": "MoSi₂N₄", "contact": "Cu", "contact_structure": "fcc", "contact_face": "(110)", "method": "One unstrained sheet on a slab of the contact, relaxed in r²SCAN+rVV10 by our DFT code, with 0.1 eV of Gaussian smearing, from a structure that the learned potential PET-MAD had chosen and relaxed. The Fermi level and the electrostatic potential are from r²SCAN+rVV10 single points in our DFT code. The work of separation is from r²SCAN+rVV10 single points on the whole and its two parts, in our DFT code. The free sheet's HSE06 band edges, from our DFT code, with corrections for spin–orbit coupling and the k-mesh from r²SCAN+rVV10 in VASP 6.6.1 (our patched build), are placed by the electrostatic potential at the sheet's innermost atoms. The values are the cells' weighted mean. The sheet can shift the work function even of this contact's underside, so that is taken from a single point on each bare slab, with the contact's atoms left in place, in r²SCAN+rVV10 in our DFT code. The change in the vacuum level is counted from that bare underside too, so it includes any change that the sheet makes by moving the contact's top atoms.", "check_against_measurements": {"summary": "Against published spectra of 18 monolayers on clean conductors (such as those of Bruix et al.), hole barriers were 0.20 eV off (root mean square, and 0.64 at worst), and the change from one channel to another 0.13 eV off, while three monolayer transistors' electron barriers (Xing et al. and Liu et al.) were 0.16 to 0.63 eV under the calculated ones. The change from one contact to another is much less sure: in those spectra it was 0.23 eV off, no better than predicting no change (0.20), and in devices, mostly of thicker flakes that were calculated as one sheet, it was 0.34 eV off against 0.42, a gain that rests on one laboratory's series, with only 5 of 14 large calculated changes measured at half their size or more. One more measured contact gave no result, as its relaxation didn't settle. A later comparison, with one spectrum each of MoSSe, WSSe, PtTe₂, phosphorene, arsenene and PbI₂ (such as that of Sakano et al.), was worse: their hole barriers were 0.38 eV off (0.73 for phosphorene), and a change of channel 0.41 eV, against 0.73 for predicting none. Beyond those, only the dichalcogenides of Mo and W, PtSe₂, InSe and GaSe were compared. The other properties, the metallic compounds and most of the other contacts weren't.", "properties": {"electron barrier": {"bar": "missed, with an error of 0.23 eV in a change of contact in spectra, against 0.20 for predicting no change, though it met the bar in devices and, over all the spectra, for a change of channel", "least_change_taken_as_resolved": "0.45 eV"}, "hole barrier": {"bar": "missed, with an error of 0.23 eV in a change of contact in spectra, against 0.20 for predicting no change, though it met the bar in devices and, over all the spectra, for a change of channel", "least_change_taken_as_resolved": "0.45 eV"}}, "failed": {"a barrier's change between two contacts, against spectra": "an error in a change of 0.23 eV, against a bar of 0.40 and 0.20 for predicting no change, though it beat that against devices"}}, "limits": "This is an ideal, clean and static contact to an undoped sheet, unlike a metal that is evaporated straight onto one. The free sheet's edges are moved rigidly, which leaves out the contact's screening of the gap and the mixing of their states. Barriers read from transistors can be far lower. Only pure Fe, Co and Ni have spin, and no charge density wave is looked for, though a contact's free top layer can relax into one. A thin slab's work function and the change in its vacuum level swing with its thickness, and the sheet can settle differently on each slab. Here the two slabs' changes are 0.10 eV apart (2.2% of the work function).", "definitions": "The electron barrier is the sheet's conduction edge less the Fermi level, and the hole barrier the Fermi level less its valence edge. The spacing is between the two facing planes of atoms. Each element of the sheet's lower face counts as a plane of its own, and the spacing is to the mean height of whichever lies lower. The work of separation parts the two without letting either relax.", "free_sheet": {"structure": "MoSi₂N₄ type (α₁)", "lattice_A": [2.889, 2.889], "ionisation_energy_eV": 5.873, "electron_affinity_eV": 3.496}, "values": {"electron_barrier_eV": 0.024, "hole_barrier_eV": 2.353, "work_function_of_slab_underside_eV": 4.506, "vacuum_level_change_on_adding_sheet_eV": -1.001, "rigid_work_of_separation_J_per_m2": 0.533, "spacing_between_outer_planes_A": 2.488}, "cells": [{"contact_thickness": "7 planes", "contact_strains": [0.0142, -0.0063], "area_A2": 36.15, "weight": 0.5, "values": {"electron_barrier_eV": 0.036, "hole_barrier_eV": 2.341, "work_function_of_slab_underside_eV": 4.47, "vacuum_level_change_on_adding_sheet_eV": -0.952, "rigid_work_of_separation_J_per_m2": 0.538, "spacing_between_outer_planes_A": 2.508}, "largest_force_eV_per_A": 0.011, "structure_from_learned_potential": {"cell_A": [[0.0, 5.004, 0.0], [-7.223, -2.502, 0.0], [0.0, 0.0, 30.586]], "symbols": ["Mo", "N", "Si", "N", "N", "Si", "N", "Mo", "N", "Si", "N", "N", "Si", "N", "Mo", "N", "Si", "N", "N", "Si", "N", "Mo", "N", "Si", "N", "N", "Si", "N", "Mo", "N", "Si", "N", "N", "Si", "N", "Cu", "Cu", "Cu", "Cu", "Cu", "Cu", "Cu", "Cu", "Cu", "Cu", "Cu", "Cu", "Cu", "Cu", "Cu", "Cu", "Cu", "Cu", "Cu", "Cu", "Cu", "Cu", "Cu", "Cu", "Cu", "Cu", "Cu", "Cu"], "positions_A": [[-7.953, 1.706, 20.086], [-7.953, 3.375, 21.346], [-7.952, 3.373, 23.082], [-6.507, 2.54, 23.586], [-7.954, 3.38, 18.817], [-7.964, 3.372, 17.121], [-6.522, 2.539, 16.556], [-5.065, 1.707, 20.092], [-5.065, 3.376, 21.345], [-5.063, 3.374, 23.082], [-3.618, 2.54, 23.585], [-5.068, 3.364, 18.809], [-5.068, 3.379, 17.108], [-3.617, 2.536, 16.554], [-6.507, 4.208, 20.086], [-6.51, 5.877, 21.346], [-6.508, 5.875, 23.082], [-5.063, 5.042, 23.586], [-6.509, 5.883, 18.818], [-6.494, 5.875, 17.122], [-5.049, 5.044, 16.601], [-2.173, 1.707, 20.092], [-2.174, 3.376, 21.345], [-2.174, 3.374, 23.082], [-0.729, 2.54, 23.586], [-2.171, 3.364, 18.809], [-2.167, 3.379, 17.109], [-0.712, 2.539, 16.556], [-3.619, 4.206, 20.084], [-3.62, 5.876, 21.348], [-3.619, 5.875, 23.084], [-2.173, 5.042, 23.586], [-3.62, 5.891, 18.834], [-3.618, 5.873, 17.142], [-2.186, 5.044, 16.599], [0.084, 0.005, 14.391], [-3.61, -0.004, 14.349], [-0.088, 2.508, 14.392], [-3.613, 2.5, 14.396], [-5.42, 1.239, 13.172], [-1.805, 3.764, 13.17], [-5.42, -1.239, 13.172], [-1.804, 1.24, 13.171], [-3.612, 0.0, 11.942], [0.0, 2.502, 11.942], [-3.612, 2.502, 11.942], [0.0, 5.004, 11.942], [-1.806, 3.753, 10.655], [-5.417, -1.251, 10.655], [-1.806, 1.251, 10.655], [-5.417, 1.251, 10.655], [0.0, 2.502, 9.44], [-3.612, 2.502, 9.44], [0.0, 0.0, 9.44], [-3.612, 0.0, 9.44], [-5.417, -1.251, 8.117], [-1.806, 1.251, 8.117], [-5.417, 1.251, 8.117], [-1.806, 3.753, 8.117], [-3.612, 2.502, 7.0], [0.0, 0.0, 7.0], [-3.612, 0.0, 7.0], [0.0, 2.502, 7.0]]}, "structure_after_dft": {"cell_A": [[0.0, 5.004, 0.0], [-7.223, -2.502, 0.0], [0.0, 0.0, 30.586]], "symbols": ["Mo", "N", "Si", "N", "N", "Si", "N", "Mo", "N", "Si", "N", "N", "Si", "N", "Mo", "N", "Si", "N", "N", "Si", "N", "Mo", "N", "Si", "N", "N", "Si", "N", "Mo", "N", "Si", "N", "N", "Si", "N", "Cu", "Cu", "Cu", "Cu", "Cu", "Cu", "Cu", "Cu", "Cu", "Cu", "Cu", "Cu", "Cu", "Cu", "Cu", "Cu", "Cu", "Cu", "Cu", "Cu", "Cu", "Cu", "Cu", "Cu", "Cu", "Cu", "Cu", "Cu"], "positions_A": [[-7.972, 1.702, 20.196], [-7.97, 3.369, 21.44], [-7.971, 3.369, 23.174], [-6.526, 2.535, 23.67], [-7.969, 3.372, 18.952], [-7.976, 3.371, 17.225], [-6.533, 2.537, 16.715], [-5.082, 1.702, 20.198], [-5.081, 3.37, 21.439], [-5.082, 3.369, 23.174], [-3.637, 2.535, 23.67], [-5.08, 3.364, 18.946], [-5.085, 3.374, 17.218], [-3.637, 2.537, 16.698], [-6.525, 4.204, 20.196], [-6.527, 5.871, 21.44], [-6.526, 5.871, 23.174], [-5.082, 5.037, 23.671], [-6.528, 5.874, 18.952], [-6.522, 5.873, 17.226], [-5.079, 5.039, 16.742], [-2.192, 1.702, 20.198], [-2.193, 3.37, 21.439], [-2.192, 3.369, 23.174], [-0.748, 2.535, 23.67], [-2.194, 3.364, 18.947], [-2.189, 3.373, 17.218], [-0.741, 2.537, 16.717], [-3.637, 4.204, 20.194], [-3.637, 5.87, 21.44], [-3.637, 5.871, 23.174], [-2.192, 5.037, 23.671], [-3.637, 5.879, 18.954], [-3.637, 5.871, 17.228], [-2.196, 5.039, 16.741], [0.039, -0.003, 14.216], [-3.61, -0.004, 14.181], [-0.038, 2.499, 14.212], [-3.614, 2.498, 14.248], [-5.417, 1.244, 13.067], [-1.806, 3.755, 13.065], [-5.417, -1.249, 13.065], [-1.807, 1.244, 13.067], [-3.612, 0.0, 11.791], [0.0, 2.502, 11.791], [-3.612, 2.502, 11.791], [0.0, 5.004, 11.791], [-1.806, 3.753, 10.538], [-5.417, -1.251, 10.538], [-1.806, 1.251, 10.538], [-5.417, 1.251, 10.538], [0.0, 2.502, 9.314], [-3.612, 2.502, 9.314], [0.0, 0.0, 9.314], [-3.612, 0.0, 9.314], [-5.417, -1.251, 8.002], [-1.806, 1.251, 8.002], [-5.417, 1.251, 8.002], [-1.806, 3.753, 8.002], [-3.612, 2.502, 6.883], [0.0, 0.0, 6.883], [-3.612, 0.0, 6.883], [0.0, 2.502, 6.883]]}}, {"contact_thickness": "8 planes", "contact_strains": [0.0142, -0.0063], "area_A2": 36.15, "weight": 0.5, "values": {"electron_barrier_eV": 0.012, "hole_barrier_eV": 2.365, "work_function_of_slab_underside_eV": 4.543, "vacuum_level_change_on_adding_sheet_eV": -1.051, "rigid_work_of_separation_J_per_m2": 0.528, "spacing_between_outer_planes_A": 2.468}, "largest_force_eV_per_A": 0.022, "structure_from_learned_potential": {"cell_A": [[0.0, 5.004, 0.0], [-7.223, -2.502, 0.0], [0.0, 0.0, 31.855]], "symbols": ["Mo", "N", "Si", "N", "N", "Si", "N", "Mo", "N", "Si", "N", "N", "Si", "N", "Mo", "N", "Si", "N", "N", "Si", "N", "Mo", "N", "Si", "N", "N", "Si", "N", "Mo", "N", "Si", "N", "N", "Si", "N", "Cu", "Cu", "Cu", "Cu", "Cu", "Cu", "Cu", "Cu", "Cu", "Cu", "Cu", "Cu", "Cu", "Cu", "Cu", "Cu", "Cu", "Cu", "Cu", "Cu", "Cu", "Cu", "Cu", "Cu", "Cu", "Cu", "Cu", "Cu", "Cu", "Cu", "Cu", "Cu"], "positions_A": [[-13.008, 1.706, 21.36], [-13.01, 3.375, 22.613], [-13.01, 3.373, 24.351], [-11.566, 2.539, 24.854], [-13.007, 3.364, 20.078], [-13.002, 3.378, 18.377], [-11.547, 2.539, 17.825], [-10.12, 1.705, 21.354], [-10.122, 3.374, 22.614], [-10.121, 3.372, 24.351], [-8.676, 2.539, 24.855], [-10.121, 3.38, 20.087], [-10.106, 3.372, 18.391], [-8.661, 2.542, 17.87], [-11.566, 4.207, 21.355], [-11.566, 5.876, 22.614], [-11.565, 5.874, 24.351], [-10.12, 5.041, 24.854], [-11.566, 5.882, 20.086], [-11.575, 5.874, 18.389], [-10.134, 5.041, 17.825], [-7.231, 1.703, 21.353], [-7.232, 3.374, 22.616], [-7.232, 3.372, 24.352], [-5.786, 2.539, 24.855], [-7.232, 3.388, 20.102], [-7.23, 3.37, 18.41], [-5.798, 2.541, 17.868], [-8.677, 4.209, 21.361], [-8.677, 5.877, 22.613], [-8.676, 5.875, 24.351], [-7.231, 5.041, 24.854], [-8.68, 5.866, 20.077], [-8.679, 5.88, 18.377], [-7.228, 5.038, 17.823], [0.002, -0.003, 15.616], [-3.699, 0.005, 15.66], [-0.002, 2.501, 15.664], [-3.528, 2.507, 15.66], [-5.416, 1.262, 14.435], [-1.808, 3.765, 14.437], [-5.416, -1.263, 14.437], [-1.809, 1.238, 14.438], [-3.612, 0.0, 13.206], [0.0, 2.502, 13.206], [-3.612, 2.502, 13.206], [0.0, 5.004, 13.206], [-1.806, 3.753, 11.923], [-5.417, -1.251, 11.923], [-1.806, 1.251, 11.923], [-5.417, 1.251, 11.923], [0.0, 2.502, 10.685], [-3.612, 2.502, 10.685], [0.0, 0.0, 10.685], [-3.612, 0.0, 10.685], [-5.417, -1.251, 9.434], [-1.806, 1.251, 9.434], [-5.417, 1.251, 9.434], [-1.806, 3.753, 9.434], [-3.612, 2.502, 8.132], [0.0, 0.0, 8.132], [-3.612, 0.0, 8.132], [0.0, 2.502, 8.132], [-1.806, 1.251, 7.0], [-5.417, 1.251, 7.0], [-1.806, 3.753, 7.0], [-5.417, -1.251, 7.0]]}, "structure_after_dft": {"cell_A": [[0.0, 5.004, 0.0], [-7.223, -2.502, 0.0], [0.0, 0.0, 31.855]], "symbols": ["Mo", "N", "Si", "N", "N", "Si", "N", "Mo", "N", "Si", "N", "N", "Si", "N", "Mo", "N", "Si", "N", "N", "Si", "N", "Mo", "N", "Si", "N", "N", "Si", "N", "Mo", "N", "Si", "N", "N", "Si", "N", "Cu", "Cu", "Cu", "Cu", "Cu", "Cu", "Cu", "Cu", "Cu", "Cu", "Cu", "Cu", "Cu", "Cu", "Cu", "Cu", "Cu", "Cu", "Cu", "Cu", "Cu", "Cu", "Cu", "Cu", "Cu", "Cu", "Cu", "Cu", "Cu", "Cu", "Cu", "Cu"], "positions_A": [[-13.026, 1.702, 21.449], [-13.028, 3.37, 22.689], [-13.027, 3.37, 24.424], [-11.583, 2.535, 24.921], [-13.028, 3.364, 20.198], [-13.023, 3.374, 18.472], [-11.575, 2.537, 17.967], [-10.137, 1.702, 21.447], [-10.139, 3.369, 22.69], [-10.138, 3.369, 24.425], [-8.693, 2.535, 24.921], [-10.14, 3.373, 20.203], [-10.133, 3.371, 18.479], [-8.69, 2.537, 17.994], [-11.584, 4.204, 21.447], [-11.581, 5.872, 22.69], [-11.582, 5.872, 24.425], [-10.138, 5.038, 24.921], [-11.581, 5.874, 20.203], [-11.588, 5.873, 18.479], [-10.145, 5.039, 17.965], [-7.249, 1.701, 21.445], [-7.248, 3.368, 22.691], [-7.249, 3.369, 24.425], [-5.804, 2.535, 24.921], [-7.249, 3.377, 20.205], [-7.249, 3.369, 18.481], [-5.808, 2.537, 17.993], [-8.694, 4.204, 21.449], [-8.692, 5.873, 22.689], [-8.693, 5.872, 24.424], [-7.249, 5.038, 24.92], [-8.692, 5.865, 20.197], [-8.696, 5.876, 18.471], [-7.248, 5.04, 17.947], [0.002, -0.004, 15.47], [-3.653, -0.003, 15.503], [-0.002, 2.498, 15.54], [-3.57, 2.499, 15.507], [-5.418, 1.253, 14.359], [-1.805, 3.756, 14.358], [-5.418, -1.258, 14.361], [-1.805, 1.243, 14.361], [-3.612, 0.0, 13.081], [0.0, 2.502, 13.081], [-3.612, 2.502, 13.081], [0.0, 5.004, 13.081], [-1.806, 3.753, 11.837], [-5.417, -1.251, 11.837], [-1.806, 1.251, 11.837], [-5.417, 1.251, 11.837], [0.0, 2.502, 10.597], [-3.612, 2.502, 10.597], [0.0, 0.0, 10.597], [-3.612, 0.0, 10.597], [-5.417, -1.251, 9.361], [-1.806, 1.251, 9.361], [-5.417, 1.251, 9.361], [-1.806, 3.753, 9.361], [-3.612, 2.502, 8.057], [0.0, 0.0, 8.057], [-3.612, 0.0, 8.057], [0.0, 2.502, 8.057], [-1.806, 1.251, 6.935], [-5.417, 1.251, 6.935], [-1.806, 3.753, 6.935], [-5.417, -1.251, 6.935]]}}], "notes_on_the_results": {"notes": ["in the slab's own method the sheet's conduction edge lies at −0.05 eV from the Fermi level, so with 0.1 eV of smearing electrons enter that band and hold the Fermi level there; the electron barrier uses HSE06's edge with its spin–orbit shift, which lies at +0.07 eV from that one"]}, "run_times": ["starting structure from the learned potential PET-MAD, 2 runs (63 to 67 atoms): 67 to 81 s each on 16 vCPUs (AMD EPYC).", "r²SCAN+rVV10 relaxation in our DFT code, 2 runs (63 to 67 atoms): 423 to 476 s each on 16 vCPUs (AMD EPYC).", "r²SCAN+rVV10 single point in our DFT code, 2 runs (63 to 67 atoms): 232 to 243 s each on 16 vCPUs (AMD EPYC, Intel Xeon).", "r²SCAN+rVV10 single points on the whole and its two parts in our DFT code, 2 runs (63 to 67 atoms): 170 to 191 s each on 16 vCPUs (AMD EPYC).", "single point in r²SCAN+rVV10, in our DFT code, 2 runs (28 to 32 atoms): 54 to 57 s each on 8 vCPUs (AMD EPYC)."]}